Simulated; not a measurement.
{"formula": "CoSO4", "space_group": "F-43m", "property": "magnetic ground state among collinear orders", "method": {"name": "r²SCAN+U (U = 2.3 eV on Co)", "program": "dft", "known_error": "On oxides and halides with a U in our tests, it told rightly whether a magnet has a net moment or is an antiferromagnet in 158 of 184, missed measured ordered moments by 0.3 μB on average, and gave an order to 10 of 11 that really have none. Its competing phases and elements may have used any of our builds. Put on one zero, their energies agreed within 0.13 meV per atom in nine of ten, but about one magnetic run in fifty ended in another state."}, "notes": ["The moments are spins alone, and a site's is that within a sphere whose radius is about 0.4 of its atom's shortest bond.", "In our tests on oxides, the gap in r²SCAN with a U missed measured ones by 0.5 eV on average, and was about as often too wide as too narrow."], "caution": "Some of these results are doubtful; see the notes after them.", "structure": {"cell": {"a": 7.859}, "sites": [["Co", "4a", 0, 0, 0], ["S", "4c", 0.25, 0.25, 0.25], ["O", "16e", 0.1424, 0.1424, 0.1424]], "relaxed_in": "r²SCAN+U (U = 2.3 eV on Co)", "starting_structure": "a calculated one from the Open Quantum Materials Database"}, "values": {"magnetic_order": "antiferromagnetic", "kind_of_order_is_decided_in_this_method": true, "net_moment_μB_per_formula_unit": 0.0, "site_moments_μB": {"Co": [2.55, -2.55]}, "list_of_orders": [{"order": "the ground state's order (spins opposed in 2/3 of the Co–Co pairs at 5.56 Å)", "energy_meV_per_magnetic_atom": -4.0}, {"order": "spins opposed in half of the Co–Co pairs at 5.56 Å", "energy_meV_per_magnetic_atom": -3.0}, {"order": "parallel spins", "energy_meV_per_magnetic_atom": 0}, {"order": "no moments", "energy_meV_per_magnetic_atom": 4478}]}, "ground_state": {"method": "r²SCAN+U", "program": "dft", "energy_above_hull_meV_per_atom": 131}, "notes_on_the_results": {"notes": ["By their coarse meshes of k-points, the list's energies can be several meV off.", "The crystal lies 131 meV per atom above another structure of this formula, one from the Materials Project in space group Cmcm.", "Spins are opposed in 2/3 of the Co–Co pairs at 5.56 Å and in none at 7.86 Å. The spins form alternating (100) layers, 3.9 Å apart.", "This is the lowest state found from four collinear starts. The list's distances and energies, per Co, are from rougher runs with fewer k-points, on the structure relaxed from parallel spins. With the full k-points, and relaxed only where that promised a gain, this state lies 3.9 meV per Co below parallel spins. Relaxing this order promised next to no gain, so its structure is the one to which the parallel start relaxed. In the list, the state at +4478 is a metal.", "The electrons with a U may settle in several states, and this is the lowest that a search found in this cell."]}}